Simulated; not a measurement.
{"formula": "Nb2Ni2Rh", "space_group": "P4/mbm", "property": "plasma frequency and Fermi velocity", "method": {"name": "r²SCAN", "program": "The DFT code and BoltzTraP2 26.3.1", "known_error": "In our tests on 28 metals, its plasma frequencies missed the measured ones by 13% in the median and were mostly too high, most of all in the magnets Fe and FeSn, at 1.7 and 2.6 times the measured."}, "notes": ["BoltzTraP2 interpolated the bands from 150 irreducible k-points. The sums over the Fermi surface are at 300 K, without spin–orbit coupling. The plasma frequency is Drude's, unscreened. All electrons are taken to have one mean free path λ, which isn't calculated. Correlations that make electrons heavier are left out."], "values": {"plasma_frequency_eV": 3.4, "rms_fermi_velocity_1e5_m_per_s": 3.98, "resistivity_times_mean_free_path_1e-16_ohm_m2": 17.4, "lowest_plasma_frequency_eV": 2.9, "highest_plasma_frequency_eV": 4.22, "resistivity_times_mean_free_path_along_best_axis_1e-16_ohm_m2": 11.0, "resistivity_times_mean_free_path_along_worst_axis_1e-16_ohm_m2": 24.7}, "structure": {"cell": {"a": 6.704, "c": 3.139}, "sites": [["Nb", "4g", 0.1768, 0.6768, 0], ["Ni", "4h", 0.3747, 0.8747, 0.5], ["Rh", "2b", 0, 0, 0.5]], "relaxed_in": "r²SCAN", "starting_structure": "a calculated one from the Alexandria database"}, "ground_state": {"method": "r²SCAN", "program": "dft", "energy_above_hull_meV_per_atom": 27, "magnetic_order": "none"}, "notes_on_the_results": {"notes": ["The plasma frequency is 2.90 eV in the ab plane and 4.22 along c, with a root mean square of 3.40. On their own k-mesh, these sums have 0.39 states per eV and atom at the Fermi level.", "The resistivity times λ is 24.7 × 10⁻¹⁶ Ω m² in the ab plane and 11.0 along c, with a harmonic mean of 17.4."]}, "run_times": {"this_property": ["r²SCAN single point with band energies (10 atoms, 350 k-points, bands at 66 k-points): 19 s on 4 vCPUs (Intel Xeon).", "r²SCAN single point with band energies, 2 runs (10 atoms, 350 k-points): 11 s (bands at 150 k-points) and 14 s (bands at 320 k-points) on 16 vCPUs (Intel Xeon).", "BoltzTraP2, band interpolation and Boltzmann transport, 2 runs (10 atoms, 8 bands): 2 s (66 irreducible k-points) and 3 s (150 irreducible k-points) on 4 vCPUs (AMD EPYC).", "Together these used 8.3 vCPU-minutes."]}}